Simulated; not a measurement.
{"title": "C (second layer) + Ge (top layer) → C (top layer) + Ge (second layer), on Ge(001)-2×1", "sort": "direct exchange between the top two layers", "process": "epitaxy on Ge from the vapour, or its doping, pretreatment or contamination", "equation": "C (second layer) + Ge (top layer) → C (top layer) + Ge (second layer)", "surface": "Ge(001)-2×1: rows of dimers, eight to a cell. It is clean.", "series": [{"series": "direct exchange between the top two layers, as the crystal changes (dopant: C; face: (001)-2×1; cover: none)", "what_changes": "the crystal", "here": "Ge"}, {"series": "direct exchange between the top two layers, as the dopant changes (crystal: Ge; face: (001)-2×1; cover: none)", "what_changes": "the dopant", "here": "C"}, {"series": "direct exchange between the top two layers, as the cover changes (dopant: C; crystal: Ge; face: (001)-2×1)", "what_changes": "the cover", "here": "none"}], "method": {"slab": "The slab has 7 atomic layers, and was built at the bulk's r²SCAN+rVV10 lattice constants. Its lowest two layers are held, as is the underside's ending of H. The top's reconstruction and cover were chosen, and weren't tested against others. For this record DFT relaxed all but the 64 held atoms of the slab's 144 (Ge₁₁₁CH₃₂), in a periodic cell of 16.00 by 16.00 Å at 90° (2.56 nm²) that is 22.5 Å high.", "dft": "Plane-wave PAW DFT in our DFT code, with a cutoff of 510 eV (around which the plane waves fade out), the single k-point (0.25, 0.25), Gaussian smearing of 0.02 eV and a dipole correction. Structures were converged on r²SCAN+rVV10's own forces, to 0.03 eV/Å unless a doubt says otherwise, by our optimiser, in which a learned potential only chooses the next point. Each energy is then a single point with a search for lower electronic states, magnetic ones included. The values in HSE06-D3(BJ), rev-vdW-DF2 and RPBE are such single points on r²SCAN+rVV10's structures, and not those methods' own minima or saddles. RPBE has no dispersion term, so can put a state that dispersion binds, as it does a large adsorbed molecule, far too high.", "search": "Paths were searched with the potential PET-MAD (PET-MAD-S 1.6, learned from r²SCAN without spin), with D3(BJ) added. It relaxed 32 chains of images to 2 given ends, and found 32 paths, repeats included. 3 of the lowest paths were then tried in DFT. The record gives one that runs downhill from the gas if there is one, and otherwise the lowest, preferring those without side reactions. Each saddle has a negative curvature in DFT, and was followed down on both sides. A lower path, or another reaction altogether, may exist.", "zero_point_terms": "They are harmonic, from the vibrations of 7 atoms at and around the reacting bonds, with all the others held. Each is for r²SCAN+rVV10's own states, and needn't suit a method whose value is between others.", "warnings": "The optimiser's points go through the program's interface for dynamics, which can warn of a trajectory's energy whenever the search jumps to an unrelated structure. A real change of electronic state at a given structure shows against its single point, and is then listed as a doubt."}, "known_errors": ["This sort of step hasn't been checked against measurements. Where 17 of our saddles' energies from the gas were set against experiments, mostly for small molecules on silicon and metals, r²SCAN+rVV10 was off by 0.38 eV on average (70% of their mean size), and too low in 16. On the same structures the error was 0.30 eV (55%) in rev-vdW-DF2, 0.28 eV (51%) in RPBE.", "In 94 random steps of this kind, a second search with two to four times the tries found a path more than 0.1 eV lower, or one with no barrier, in 6, where barriers averaged 1.0 eV. Six slower ones hadn't ended, and neither search can find a mechanism that wasn't among its routes.", "On our structures, mostly of non-metals, VASP's single points repeated 133 of r²SCAN+rVV10's barriers to 0.008 eV on average (1% of their mean size), and 159 reaction energies to 0.012 eV (1%). A finer k-mesh moved such values by under 0.01 eV on average (under 1%), and by 0.17 eV at most.", "Energies are electronic ones, extrapolated to no smearing, with no zero-point, thermal or entropy terms and no spin–orbit coupling. They hold for this slab and coverage, and the slab's size wasn't varied for this case."], "reacting_bonds": {"site_and_mechanism": "the two bonded atoms swap places directly, with no adatom or vacancy to help"}, "outcome": "Two saddles were found on the path.", "values": [{"quantity": "barrier", "definition": "The energy of saddle 2 less that of the surface before the step. It's the path's largest rise from a minimum to a later saddle.", "eV": {"r²SCAN+rVV10": 1.92, "HSE06-D3(BJ)": 2.07, "rev-vdW-DF2": 1.77, "RPBE": 1.87}, "agreement": "The slab's 3 methods with dispersion span 0.30 eV, or 16% of r²SCAN+rVV10's value.", "zero_point_term_to_add_eV": {"r²SCAN+rVV10": -0.02}}, {"quantity": "reverse barrier", "definition": "The energy of saddle 2 less that of the path's end. It's the largest such rise on the way back from the path's end.", "eV": {"r²SCAN+rVV10": 2.11, "HSE06-D3(BJ)": 2.23, "rev-vdW-DF2": 1.74, "RPBE": 1.84}, "agreement": "The slab's 3 methods with dispersion span 0.49 eV, or 23% of r²SCAN+rVV10's value.", "zero_point_term_to_add_eV": {"r²SCAN+rVV10": -0.05}}, {"quantity": "reaction energy", "definition": "The energy of the path's end less that of the surface before the step. It's negative where the step releases energy. The product is the minimum in which this path ends, and may not be the lowest.", "eV": {"r²SCAN+rVV10": -0.19, "HSE06-D3(BJ)": -0.16, "rev-vdW-DF2": 0.03, "RPBE": 0.04}, "agreement": "The slab's 3 methods with dispersion lie on both sides of zero, and span 0.22 eV, or 116% of r²SCAN+rVV10's value. RPBE, without dispersion, has the opposite sign to r²SCAN+rVV10.", "zero_point_term_to_add_eV": {"r²SCAN+rVV10": 0.02}}], "rate_constants": {"about": "log₁₀ of rates in s⁻¹ over one saddle at one site, by harmonic transition-state theory. Each takes its method's energies, and r²SCAN+rVV10's quantum vibrations of the atoms that the zero-point terms cover, with those under 50 cm⁻¹ raised to that. The spread is that of the methods with dispersion. It isn't the whole error, since tunnelling, other paths, anharmonic motion and the other atoms' entropy are left out. None is given where a barrier is too low for the theory, or from a molecule that the method binds by under 3kT. They haven't been checked against measurements, and aren't rates of growth or etching.", "tables": [{"of": "From the surface before the step over saddle 2.", "rates": [{"celsius": 300, "log10_per_second": {"r²SCAN+rVV10": -3.4, "HSE06-D3(BJ)": -4.8, "rev-vdW-DF2": -2.1, "RPBE": -3.0}, "spread_in_decades": 2.7}, {"celsius": 400, "log10_per_second": {"r²SCAN+rVV10": -0.9, "HSE06-D3(BJ)": -2.1, "rev-vdW-DF2": 0.2, "RPBE": -0.6}, "spread_in_decades": 2.3}, {"celsius": 500, "log10_per_second": {"r²SCAN+rVV10": 0.9, "HSE06-D3(BJ)": -0.1, "rev-vdW-DF2": 1.9, "RPBE": 1.2}, "spread_in_decades": 2.0}]}, {"of": "Backwards from the path's end over saddle 2.", "rates": [{"celsius": 300, "log10_per_second": {"r²SCAN+rVV10": -4.7, "HSE06-D3(BJ)": -5.7, "rev-vdW-DF2": -1.4, "RPBE": -2.3}, "spread_in_decades": 4.3}, {"celsius": 400, "log10_per_second": {"r²SCAN+rVV10": -1.9, "HSE06-D3(BJ)": -2.8, "rev-vdW-DF2": 0.9, "RPBE": 0.1}, "spread_in_decades": 3.7}, {"celsius": 500, "log10_per_second": {"r²SCAN+rVV10": 0.1, "HSE06-D3(BJ)": -0.7, "rev-vdW-DF2": 2.6, "RPBE": 1.9}, "spread_in_decades": 3.3}]}]}, "states": {"about": "All of these are r²SCAN+rVV10's, unless a key names another method. An atom's number is its place in the cell, and a bonded neighbour is any atom within about 1.3 times the sum of the covalent radii, which at a saddle can be a mere contact. Energies count from the surface before the step, with any arriving gas far away. An imaginary wavenumber is from DFT's curvature along a direction that the optimiser's model gave, so its size is a lower limit. Bader's charges are left out where their basins were doubtful, and on a slab with covalent bonds between like atoms, where their signs can mislead. Löwdin's are on another scale, and are too positive by the electrons that their orbitals miss, as their mean shows. A slab's gap and edges are those of the whole thin slab at its k-points, surface states and underside included, so they aren't the material's own. Those points omit Γ, so they can overstate even the slab's gap, and serve only to compare states. The dipole is the whole cell's, and is positive where its positive end is on top.", "in_order": [{"state": "the surface before the step", "is": "a minimum", "energy_eV": 0.0, "bonded_neighbours_Å": {"C23": "Ge7 2.01, Ge39 2.06, Ge38 2.07, Ge11 2.16", "Ge11": "C23 2.16, Ge27 2.60, Ge12 2.61"}, "loewdin_charges_e": {"C23": -0.67, "Ge11": 0.07, "mean of all atoms": 0.03}, "gap_eV": {"r²SCAN+rVV10": 0.69, "HSE06-D3(BJ)": 1.03}, "band_edges_from_the_vacuum_eV": {"r²SCAN+rVV10": {"highest_filled": -5.12, "lowest_empty": -4.43}, "HSE06-D3(BJ)": {"highest_filled": -5.21, "lowest_empty": -4.18}}, "dipole_e_Å": -0.11}, {"state": "the path's start", "is": "a minimum", "energy_eV": 0.0}, {"state": "saddle 1", "is": "a saddle", "energy_eV": 1.49, "imaginary_wavenumber_per_cm": 94, "bonded_neighbours_Å": {"C23": "Ge11 1.94, Ge7 1.96, Ge39 1.96", "Ge11": "C23 1.94, Ge38 2.58, Ge27 2.73"}, "loewdin_charges_e": {"C23": -0.6, "Ge11": 0.23, "mean of all atoms": 0.03}, "gap_eV": {"r²SCAN+rVV10": 0.56, "HSE06-D3(BJ)": 0.82}, "dipole_e_Å": -0.11, "other_bonds_since_the_reactants": "Ge11–Ge38 formed, and Ge11–Ge12 and C23–Ge38 parted"}, {"state": "intermediate 1", "is": "a minimum", "energy_eV": 1.08, "other_bonds_since_the_reactants": "Ge11–Ge38 and Ge12–C23 formed, and Ge11–Ge12 and C23–Ge38 parted"}, {"state": "saddle 2", "is": "a saddle", "energy_eV": 1.92, "imaginary_wavenumber_per_cm": 77, "bonded_neighbours_Å": {"C23": "Ge11 1.92, Ge12 1.98, Ge39 1.98", "Ge11": "C23 1.92, Ge7 2.55, Ge38 2.57"}, "loewdin_charges_e": {"C23": -0.57, "Ge11": 0.21, "mean of all atoms": 0.03}, "gap_eV": {"r²SCAN+rVV10": 0.39, "HSE06-D3(BJ)": 0.64}, "dipole_e_Å": -0.1, "other_bonds_since_the_reactants": "Ge7–Ge11, Ge11–Ge38 and Ge12–C23 formed, and Ge7–C23, Ge11–Ge12, Ge11–Ge27 and C23–Ge38 parted"}, {"state": "the path's end", "is": "a minimum", "energy_eV": -0.19, "bonded_neighbours_Å": {"C23": "Ge12 1.89, Ge27 1.96, Ge11 1.96", "Ge11": "C23 1.96, Ge7 2.50, Ge39 2.50, Ge38 2.51"}, "loewdin_charges_e": {"C23": -0.69, "Ge11": 0.27, "mean of all atoms": 0.03}, "gap_eV": {"r²SCAN+rVV10": 0.65, "HSE06-D3(BJ)": 1.0}, "dipole_e_Å": -0.06, "other_bonds_since_the_reactants": "Ge7–Ge11, Ge11–Ge38, Ge11–Ge39, Ge12–C23 and C23–Ge27 formed, and Ge7–C23, Ge11–Ge12, Ge11–Ge27, C23–Ge38 and C23–Ge39 parted"}]}, "structures": {"about": "Positions in Å of the reacting groups and the atoms that hold them, with the vacuum along +z. The slab is periodic in its plane, so two bonded atoms may be printed a cell apart. The minima and saddles are r²SCAN+rVV10's.", "the path's start": "Ge7 8.81 4.18 14.60; Ge11 8.42 7.43 15.29; Ge12 10.96 7.91 14.86; C23 8.19 5.90 13.78; Ge27 8.03 9.70 14.08; Ge38 6.35 5.95 12.84; Ge39 9.84 6.10 12.57", "saddle 1": "Ge7 9.27 4.08 14.81; Ge11 7.41 7.00 14.77; Ge12 11.02 7.63 14.98; C23 8.87 5.88 14.15; Ge27 7.99 9.58 14.08; Ge38 5.98 6.10 12.83; Ge39 10.15 6.12 12.69", "saddle 2": "Ge7 9.14 4.07 14.98; Ge11 7.61 6.11 14.92; Ge12 10.96 7.60 14.83; C23 9.30 6.72 14.22; Ge27 8.03 9.75 14.24; Ge38 6.09 5.97 12.85; Ge39 10.20 6.20 12.54", "the path's end": "Ge7 9.00 4.11 15.01; Ge11 8.16 6.28 14.09; Ge12 10.81 8.00 14.82; C23 8.94 8.00 14.61; Ge27 8.16 9.72 14.09; Ge38 6.01 6.05 12.80; Ge39 10.02 5.92 12.45"}, "run_times": ["r²SCAN+rVV10 relaxation in our DFT code, with the learned potential PET-MAD choosing the steps, 5 runs (144 atoms): 86 to 251 s each on 16 vCPUs (AMD EPYC).", "r²SCAN+rVV10 single point in our DFT code, with a search for lower electronic states, 10 runs (144 atoms): 206 to 613 s each on 16 vCPUs (AMD EPYC).", "search for the step's paths with the learned potential PET-MAD and D3(BJ) (144 atoms): 2,531 s on 16 vCPUs (Intel Xeon).", "r²SCAN+rVV10 search for saddles and their ends in our DFT code, with the learned potential PET-MAD choosing the steps (144 atoms): 3,591 s on 16 vCPUs (AMD EPYC).", "rev-vdW-DF2 single point in our DFT code, with a search for lower electronic states (144 atoms): 229 s on 16 vCPUs (AMD EPYC).", "RPBE single point in our DFT code, with a search for lower electronic states (144 atoms): 147 s on 16 vCPUs (AMD EPYC).", "HSE06-D3(BJ) single point in our DFT code, with a search for lower electronic states (144 atoms): 36 s on one H200.", "rev-vdW-DF2 single points on 3 structures in our DFT code, with a search for lower electronic states (144 atoms): 449 s on 16 vCPUs (AMD EPYC).", "RPBE single points on 3 structures in our DFT code, with a search for lower electronic states (144 atoms): 566 s on 16 vCPUs (AMD EPYC).", "HSE06-D3(BJ) single points on 3 structures in our DFT code, with a search for lower electronic states (144 atoms): 106 s on one H200.", "r²SCAN+rVV10 force constants by finite differences in our DFT code, 4 runs (144 atoms): 1,057 to 1,338 s each on 16 vCPUs (AMD EPYC)."]}